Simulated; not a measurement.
{"formula": "Au8Ge2Bi", "space_group": "C2/m", "property": "optical response and colour of a metal", "method": {"name": "r²SCAN", "program": "dft", "known_error": "In our tests on 21 metals, its reflectance near 633 nm missed the measured one by 4 percentage points in the median, but by 19 to 28 in copper, TiN and AuAl₂, and in an earlier test by 38 in VN."}, "notes": ["The spectrum is that of independent particles, without local fields or spin–orbit coupling. The free electrons' damping isn't calculated, but taken as 0.1 eV. The transitions between bands are smeared by 0.1 eV, and their lifetimes, which would smooth peaks and dips, are left out.", "A reflectance is a flat surface's at normal incidence, and the colour is that of its mirror reflection in daylight. They and ε are means over polarisations. The film is free-standing and has that mean ε, and the sunlight is AM1.5G. The sphere is far smaller than the wavelength, and a value for a range is a mean over photon energy.", "r²SCAN puts the filled d bands of Au too high, so any transitions from them begin too low, in a true metal by some tenths of an eV.", "The lowest plasmon is taken as the first energy at which ε₁ rises through zero with an ε₂ under 2, or under 5 if that zero is sharp. The strongest peak of energy loss can lie far higher. Over 8 eV ε₁ often grazes zero, so the plasmon can be many eV wide, and another zero could have counted. Its energy hasn't been tested against measurement."], "caution": "The crystal's structure or ground state is in some doubt; see the notes after the results.", "values": {"unscreened_plasma_energy_of_free_electrons_eV": 4.84, "least_unscreened_plasma_energy_over_polarisations_eV": 4.12, "polarisation_of_plasmon_and_onset": "in the direction in which the crystal conducts best", "lowest_plasmon_eV": 10.58, "interband_onset_eV": null, "reflectance_percent": {"450 nm": 65, "550 nm": 67, "633 nm": 71, "650 nm": 71}, "permittivity_at_633_nm": {"ε1": -15, "ε2": 21}, "interband_ε2": {"0.5 eV": 115, "0.75 eV": 90, "1 eV": 61, "1.25 eV": 39, "1.5 eV": 32, "2 eV": 20, "3 eV": 10, "5 eV": 5.8}, "plasmonic_quality_−ε1/ε2_at_633_nm": 0.72, "colour_CIELAB": {"L*": 86, "a*": 1, "b*": 3, "C*": 3}, "sunlight_absorbed_by_an_opaque_piece_percent": 29, "daylight_through_a_10_nm_film_percent": 22, "width_of_hyperbolic_range_eV": 0.0, "absorption_of_a_small_sphere_in_water_um2_per_um3": {"400 to 700 nm": 15, "700 to 1350 nm": 3.1}, "mean_interband_ε2_from_800_to_2500_nm": 64}, "structure": {"cell": {"a": 13.852, "b": 3.71, "c": 9.662, "beta": 116.91}, "sites": [["Au", "4i", 0.1247, 0, 0.4545], ["Au", "4i", 0.1821, 0, 0.9023], ["Au", "4i", 0.3237, 0, 0.7537], ["Au", "4i", 0.4801, 0, 0.26], ["Ge", "4i", 0.3304, 0, 0.3402], ["Bi", "2a", 0, 0, 0]], "relaxed_in": "r²SCAN", "starting_structure": "a calculated one from the Alexandria database"}, "ground_state": {"method": "r²SCAN", "program": "dft", "energy_above_hull_meV_per_atom": 105, "magnetic_order": "none"}, "notes_on_the_results": {"notes": ["The free electrons' plasma energy is 4.84 eV (5.4 along b, 4.9 nearly perpendicular to the ab plane and 4.1 at 3° from a). The plasmon is given for light polarised in the direction in which the crystal conducts best. With the transitions between bands, the lowest plasmon lies at 10.58 eV, where that polarisation's ε₁ rises through zero and ε₂, with the free electrons' part, is 1.6.", "For light polarised in the direction in which the crystal conducts best, the ε₂ of the transitions between bands is already over 1 at 0.3 eV, the lowest energy that is looked at, so no onset is given. A clear window, in which it stays under 1 just above the plasmon, is looked for only where the plasmon lies under 5 eV.", "At 633 nm, by axis, ε is −20 + 18i along b, −19 + 21i at 17° from c and −5.7 + 23i at 10° from a. Depending on the polarisation, the reflectance runs from 61 to 77%, a contrast of 16 points.", "The absorption of a small sphere of it in water has no strong, clear peak between 0.5 and 5 eV, but rises to 90 μm² per μm³ by 5 eV. The sphere's plasmon needs ε₁ near −3.5 and a small ε₂.", "The remaining notes are on the crystal's structure and ground state.", "The crystal's relaxation moved far from the starting structure."]}, "run_times": {"this_property": ["r²SCAN single point with independent-particle optics (11 atoms, 288 k-points, 163 bands, k·p interpolation between the k-points): 55 s on 16 vCPUs (AMD EPYC)."]}}